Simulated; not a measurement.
{"formula": "SiS2", "space_group": "Ibam", "property": "spin–orbit splittings at the band edges", "method": {"name": "r²SCAN with spin–orbit coupling", "program": "dft", "known_error": "In our tests on 11 semiconductors with no atom heavier than tellurium, r²SCAN's split-off energies were typically 5% under the measured ones (in Carrier and Wei, arXiv:cond-mat/0403409), while its gaps are usually too narrow, and its spin splittings have had only one test against measurement (Sakano et al., arXiv:1205.3005)."}, "notes": ["The bands, and so the gap, were made self-consistent with spin–orbit coupling, with no atom moved.", "The crystal has an inversion, which with time reversal keeps every level twofold, so no band's spins are split.", "Coordinates of k are in the reciprocal axes of the conventional cell.", "The remaining notes are on the crystal's structure and ground state.", "The crystal lies 7 meV per atom above another structure of this formula, one from the Materials Project in space group P2_1/c, whose strongest bonds, judged by their lengths, form layers.", "A real form can lie above another if it is made at high pressure or temperature. DFT can also misrank two forms, as r²SCAN puts rutile above anatase, and hcp Co above bcc.", "The gap in r²SCAN+rVV10 is typically 20 to 30% too narrow, by our tests."], "values": {"r²SCAN_gap_without_the_coupling_eV": 3.13, "r²SCAN_gap_with_the_coupling_eV": 3.13, "valence_top_at": "near k = (0.55, 0, 0)", "conduction_bottom_at": "near k = (0, 0.99, 0.17)", "valence_spin_splitting_meV": 0, "valence_spin_splitting_coefficient_α_eV_Å": 0, "conduction_spin_splitting_meV": 0, "conduction_spin_splitting_coefficient_α_eV_Å": 0}, "structure": {"cell": {"a": 5.538, "b": 9.543, "c": 5.524}, "sites": [["Si", "4a", 0, 0, 0.25], ["S", "8j", 0.2109, 0.1184, 0]], "relaxed_in": "r²SCAN+rVV10", "starting_structure": "a measured one from the Crystallography Open Database"}, "ground_state": {"method": "r²SCAN+rVV10", "program": "dft", "energy_above_hull_meV_per_atom": 7, "magnetic_order": "none"}, "notes_on_the_results": {"notes": ["Without the coupling, neither edge is a threefold level that lies clear of the other bands, so no split-off energy is given."]}, "run_times": {"this_property": ["r²SCAN single point, 2 runs (6 atoms): 3 s (72 k-points) and 6 s (245 k-points) on 4 vCPUs (AMD EPYC).", "r²SCAN single point with band energies, 2 runs (6 atoms, 72 k-points): 5 s (bands at 18 k-points) and 7 s (bands at 97 k-points) on 4 vCPUs.", "r²SCAN+SOC single point with band energies (6 atoms, 72 k-points, with a search for the band edges): 31 s on 16 vCPUs (AMD EPYC).", "Together these used 9.7 vCPU-minutes."]}}